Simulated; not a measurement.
{"series": "Permittivity and gap: perovskite ATiO₃ with 6 Ca for A and 6 Hf for Ti in 8 formula units, with its cations in a quasi-random order, stress-free", "what_changes": "A", "about": "These values are gathered from the members' own records, and the series may have further members that aren't given here. A pair of members is compared in the methods that have both. The methods disagree on it if two put it in opposite orders, each by more than any stated margin, and it's otherwise too close to tell if one is within that margin. Signs are counted likewise. A percentage is null where the mean size is within the margin. Agreement between methods doesn't show that they're right.", "quantities": [{"quantity": "1000 over the mean static permittivity", "methods_and_checks": [{"for": ["Ba"], "about": "DFT in VASP at 0 K, in small ordered cells, from structures that the learned potential PET-MAD proposed. Each functional has its own relaxations. A ferroelectric cell's permittivity is that of one frozen domain. So a dopant or strain that makes it more polar can lower it here, and yet raise it at room temperature, by bringing the Curie point nearer. No such permittivity has a check against measurements. Of the checks against measurements that bear on such cells, r²SCAN+rVV10 passed 2 and missed 1, as the members' records say. It missed the check of changes with doping and alloying. A doped cell is one arrangement in one shape of cell, either of which can decide the sign of a change."}, {"for": ["Sr"], "about": "DFT in VASP at 0 K, in small ordered cells, from structures that the learned potential PET-MAD proposed. Each functional has its own relaxations. A ferroelectric cell's permittivity is that of one frozen domain. So a dopant or strain that makes it more polar can lower it here, and yet raise it at room temperature, by bringing the Curie point nearer. No such permittivity has a check against measurements. Of the checks against measurements that bear on such cells, r²SCAN+rVV10 passed 2 and missed 1, as the members' records say. It missed the check of changes with doping and alloying. A doped cell is one arrangement in one shape of cell, either of which can decide the sign of a change. Undoped SrTiO₃ is slightly ferroelectric here in r²SCAN+rVV10 and PBEsol, but not in the LDA, so a change that undoes this can raise its permittivity. The real crystal isn't polar even when cold, because of its ions' quantum motion, which is left out here."}], "members": [{"member": "Ba", "note": "As the cell repeats, its remaining Ba and Ti atoms form endless rows of sites under 4 Å apart. Its own record lists a doubt."}, {"member": "Sr", "note": "As the cell repeats, its remaining Sr and Ti atoms form endless rows of sites under 4 Å apart. By formal charges, its ions' shifts give a polarisation in µC/cm² of 7.9 in r²SCAN+rVV10, 8 in PBEsol and 7.6 in the LDA. Its own record lists a doubt.", "r²SCAN+rVV10": 27.7, "PBEsol": 24.0, "LDA": 25.5}]}, {"quantity": "the permittivity between fields of ±1 MV/cm along the most polarisable axis", "methods_and_checks": ["DFT in VASP at 0 K, in small ordered cells, from structures that the learned potential PET-MAD proposed. Each functional has its own relaxations. For such cells it has no check against measurements. A doped cell is one arrangement in one shape of cell, either of which can decide the sign of a change."], "members": [{"member": "Ba", "note": "As the cell repeats, its remaining Ba and Ti atoms form endless rows of sites under 4 Å apart. Its own record lists a doubt."}, {"member": "Sr", "note": "As the cell repeats, its remaining Sr and Ti atoms form endless rows of sites under 4 Å apart. Its own record lists a doubt.", "r²SCAN+rVV10": 45.1, "PBEsol": 55.6, "LDA": 52.7}]}, {"quantity": "the gap, in eV", "methods_and_checks": ["DFT in VASP at 0 K, in small ordered cells, from structures that the learned potential PET-MAD proposed. Each functional has its own relaxations, but for the hybrids and any G₀W₀, which are on the r²SCAN+rVV10 structures. Of the checks against measurements that bear on such cells, HSE06 passed 1 and missed none, as the members' records say. A doped cell is one arrangement in one shape of cell, either of which can decide the sign of a change."], "members": [{"member": "Ba", "note": "As the cell repeats, its remaining Ba and Ti atoms form endless rows of sites under 4 Å apart. Its own record lists a doubt.", "r²SCAN+rVV10": 3.7, "PBEsol": 3.25, "LDA": 3.21, "HSE06": 4.9, "dielectric-dependent hybrid": 5.26}, {"member": "Sr", "note": "As the cell repeats, its remaining Sr and Ti atoms form endless rows of sites under 4 Å apart. Its own record lists a doubt.", "r²SCAN+rVV10": 3.62, "PBEsol": 3.22, "LDA": 3.16, "HSE06": 4.83, "dielectric-dependent hybrid": 5.21}], "agreement": {"margin": 0.02, "all methods": {"on_each_member's_sign": {"agree": 2, "disagree": 0}, "on_each_pair's_order": {"agree": 1, "disagree": 0}}, "PBEsol against r²SCAN+rVV10": {"on_each_member's_sign": {"agree": 2, "disagree": 0}, "on_each_pair's_order": {"agree": 1, "disagree": 0}, "mean_difference": -0.425, "mean_absolute_difference_as_percent_of_the_mean_size": 11.6, "mean_absolute_difference_in_changes_between_members_as_percent_of_their_mean_size": 62.5}, "LDA against r²SCAN+rVV10": {"on_each_member's_sign": {"agree": 2, "disagree": 0}, "on_each_pair's_order": {"agree": 1, "disagree": 0}, "mean_difference": -0.475, "mean_absolute_difference_as_percent_of_the_mean_size": 13.0, "mean_absolute_difference_in_changes_between_members_as_percent_of_their_mean_size": 37.5}, "HSE06 against r²SCAN+rVV10": {"on_each_member's_sign": {"agree": 2, "disagree": 0}, "on_each_pair's_order": {"agree": 1, "disagree": 0}, "mean_difference": 1.21, "mean_absolute_difference_as_percent_of_the_mean_size": 32.9, "mean_absolute_difference_in_changes_between_members_as_percent_of_their_mean_size": 12.5}, "dielectric-dependent hybrid against r²SCAN+rVV10": {"on_each_member's_sign": {"agree": 2, "disagree": 0}, "on_each_pair's_order": {"agree": 1, "disagree": 0}, "mean_difference": 1.57, "mean_absolute_difference_as_percent_of_the_mean_size": 43.0, "mean_absolute_difference_in_changes_between_members_as_percent_of_their_mean_size": 37.5}}}]}